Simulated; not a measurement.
{"material": "amorphous SnO₂", "defect": "Cl in place of O", "method": "These results are calculated by density functional theory, in the hybrid HSE06 unless a key names another functional. The film is modelled by 6 periodic cells, with no surface, which were chosen from 8 for a low energy and a wide gap. First the learned potential PET-MAD-S 1.6 quenched them from the melt at about 60 K/ps, with springs to keep hot anions from pairing. r²SCAN then aged each by keeping whichever of over 100 local disturbances lowered it, and r²SCAN+rVV10 relaxed it to zero stress. Plain r²SCAN then relaxed its atoms once more. Each site is a random O atom of a cell. The film only relaxes about the defect, and isn't melted or annealed with it, so an impurity that was there during growth may be bonded otherwise. Our plane-wave PAW DFT code relaxed each charge at fixed volume and spin, first in r²SCAN (500 eV) from distorted starts and from the neighbouring charges' structures, and then in HSE06 (450 eV) from the best of those, at the k-point (¼, ¼, ¼), with Γ too for the band edges. Spin–orbit coupling and zero-point motion are left out. Charged cells have Kumagai and Oba's correction, and vertical levels that of Gake et al., both in our own code, with the film's dielectric constants from perturbation theory in r²SCAN, at Γ in one to three of its cells.", "known_error": "In our tests, mostly on vacancies, H and main-group guests in oxides and nitrides, a site's thermodynamic level in HSE06 moved by 0.05 eV in VASP at the same structures (root mean square), by 0.2 in a cell four times as large, and by 0.2 with 60% more starts, which moved a mean of six sites by 0.1. Most hardly moved, and a few by 1 eV or more. Those starts moved HSE06's vertical levels by 0.4 eV, and formation energies in both HSE06 and r²SCAN by 0.2, apart from two sites in Si₃N₄. Where we compared them, HSE06's gaps of such cells lay from about 1.5 eV under measured ones (SiO₂ and AlN) to about 1 over (Nb₂O₅), so whether a level near an edge is in a real film's gap isn't settled.", "check_against_measurements": "In HSE06, eleven vertical levels in amorphous oxides were 0.9 eV from measured absorption, photoemission and detrapping energies (root mean square), which misses our bar of 0.6, though an absorption also has the attraction that these leave out. The error in a change was 1.2 eV, against 2.1 for predicting none. HSE06's thermodynamic levels in two silicate glasses failed against redox potentials in melts: under 80% of pairs were in order, and changes were worse than predicting none. A melt compensates each charge and these cells don't, and the errors follow the defect's charge, by about 1 eV for each unit.", "definitions": "A level is the Fermi level at which two relaxed charges are equal in energy, whatever barrier lies between them. A vertical level keeps the atoms of its first charge, and has no attraction between electron and hole. Each method's edges are its own highest filled and lowest empty levels of the same cell with nothing added. They can be tail states, and they and the film's own traps can lie on the miscoordinated atoms that a fast quench leaves. U is the level at which a charge gains an electron less that at which it loses one. It is given only at sites where every carrier is on or beside the defect, so its mean needn't be the difference of the mean levels. A carrier counts as spread if under about half of it lies in a sphere of 15 atoms' volume. So small a cell can't hold a shallow, hydrogen-like state. A state with no unpaired electron is spin-restricted. Each method has its own state of each charge, which is the lowest that it found, except that one with a spread carrier has to be 0.7 eV lower to count, and one with a carrier trapped elsewhere 0.5 eV. Charges that weren't tried can be lower, as the film itself can trap further carriers. A bond is any contact within 0.45 Å of the covalent radii's sum that no third atom bridges at over 80°. Formation energies have the Fermi level at the method's own valence edge, and exchange atoms with Cl₂ molecules and O₂ molecules. They leave out what the glass itself gained, where undoing the defect shows a gain. An atom's spin or share is that in its Voronoi cell.", "charges_tried": ["+1", "0", "−1"], "site": "1 of 6", "place_angstrom": [2.21, -0.26, 6.39], "bonds_of_the_O_that_was_there_in_r2scan": "Sn at 1.95, Sn at 1.98 Å", "the_host_cells_atoms_by_number_of_bonds_in_r2scan": {"O": {"2": 5, "3": 62, "4": 3}, "Sn": {"5": 4, "6": 29, "7": 2}}, "structure_before_relaxing_made_from_the_r2scan_host": {"lattice_angstrom": [[10.602, -0.053, 0.239], [-0.054, 11.12, -0.264], [0.242, -0.263, 10.924]], "positions_angstrom": {"O1": [1.65, 2.74, 5.68], "O2": [2.66, 5.49, 4.96], "O3": [7.41, 0.37, 5.89], "O4": [7.92, 1.94, 10.71], "O5": [7.89, 7.02, 9.37], "O6": [4.14, 10.23, 9.63], "O7": [2.91, 3.25, 3.35], "O8": [1.44, 6.96, 2.18], "O9": [3.65, 5.37, 1.95], "O10": [7.03, 9.07, 6.51], "O11": [3.47, 8.07, 3.47], "O12": [10.65, 2.33, 10.8], "O13": [3.92, 4.09, 7.29], "O14": [6.04, 5.16, 8.95], "O15": [4.78, 7.56, 8.81], "O16": [5.11, 10.48, 3.61], "O17": [9.92, 7.52, 5.98], "O18": [1.2, 3.6, 8.35], "O19": [5.1, 0.08, 7.73], "O20": [2.6, 2.43, 0.7], "O21": [1.76, 8.04, 5.67], "O22": [6.8, 9.24, 9.36], "O23": [4.66, 9.25, 1.39], "O24": [6.0, 4.23, 0.2], "O25": [6.29, 0.24, 0.86], "O26": [1.23, 9.69, 3.37], "O27": [10.28, 8.67, 0.26], "O28": [3.11, 0.75, 3.04], "O29": [4.24, 9.07, 6.22], "O30": [0.73, 4.78, 10.64], "O31": [10.18, 0.69, 7.74], "O32": [8.98, 3.09, 8.54], "O33": [6.59, 1.6, 3.68], "O34": [6.72, 6.08, 1.84], "O35": [3.02, 1.63, 8.25], "O36": [5.17, 6.5, 6.67], "O37": [0.28, 1.32, 3.95], "O38": [4.67, 1.36, 5.63], "O39": [7.97, 6.03, 4.22], "O40": [9.54, 6.23, 1.57], "O41": [0.48, 0.4, 1.63], "O42": [7.64, 8.59, 0.93], "O43": [5.81, 3.66, 4.88], "O44": [5.17, 2.55, 1.91], "O45": [4.93, 7.05, 0.31], "O46": [6.6, 2.84, 7.31], "O47": [5.47, 1.95, 9.53], "O48": [8.61, 4.67, 10.46], "O49": [2.73, 6.84, 10.25], "O50": [7.82, 0.35, 8.64], "O51": [9.52, 8.58, 3.3], "O52": [3.47, 4.07, 9.98], "O53": [8.45, 3.22, 2.33], "O54": [2.49, 6.27, 7.48], "O55": [9.6, 10.63, 10.35], "O56": [7.67, 5.95, 6.82], "O57": [8.22, 11.07, 2.39], "O58": [10.66, 5.15, 7.08], "O59": [10.64, 6.65, 9.26], "O60": [1.75, 9.07, 8.59], "O61": [0.66, 3.79, 2.19], "O62": [6.53, 8.31, 3.24], "O63": [2.26, 9.52, 0.71], "O64": [1.62, 0.42, 9.66], "O65": [8.85, 3.56, 5.44], "O66": [9.93, 10.46, 5.32], "O67": [9.52, 8.97, 8.14], "O68": [0.2, 5.81, 4.02], "O69": [4.99, 6.31, 4.19], "Sn70": [1.95, 5.13, 3.09], "Sn71": [6.92, 5.88, 10.75], "Sn72": [9.34, 5.52, 5.63], "Sn73": [7.15, 1.9, 1.73], "Sn74": [8.64, 10.34, 6.86], "Sn75": [3.64, 7.3, 5.5], "Sn76": [6.51, 9.97, 2.09], "Sn77": [0.96, 10.14, 10.61], "Sn78": [3.13, 9.88, 2.65], "Sn79": [7.07, 3.28, 9.33], "Sn80": [10.19, 4.69, 9.04], "Sn81": [4.15, 3.81, 0.77], "Sn82": [4.93, 7.07, 2.36], "Sn83": [4.71, 2.22, 7.49], "Sn84": [6.59, 7.56, 7.84], "Sn85": [0.79, 0.98, 5.91], "Sn86": [2.92, 10.64, 7.94], "Sn87": [4.02, 8.39, 10.51], "Sn88": [3.98, 5.65, 8.75], "Sn89": [5.54, 10.44, 5.61], "Sn90": [6.33, 5.49, 5.34], "Sn91": [4.56, 2.13, 3.8], "Sn92": [0.55, 7.86, 4.03], "Sn93": [9.67, 4.19, 1.18], "Sn94": [8.71, 8.8, 10.06], "Sn95": [9.99, 10.62, 3.24], "Sn96": [6.08, -0.03, 9.67], "Sn97": [1.54, 1.96, 2.46], "Sn98": [2.0, 2.49, 9.81], "Sn99": [9.46, 1.25, 9.55], "Sn100": [8.16, 7.27, 2.6], "Sn101": [7.34, 2.36, 5.42], "Sn102": [0.69, 6.99, 0.25], "Sn103": [2.0, 4.42, 6.6], "Sn104": [0.64, 7.77, 7.4], "Cl105": [2.21, -0.26, 6.39]}}, "gap_in_hse06_ev": 2.41, "gap_in_r2scan_ev": 1.31, "levels": [{"charges": "+1/0", "above_valence_edge_in_hse06_ev": null, "below_conduction_edge_in_hse06_ev": null, "notes_on_hse06": ["Here there is no value, as a carrier is spread over the cell at charge 0."]}, {"charges": "0/−1", "above_valence_edge_in_hse06_ev": null, "below_conduction_edge_in_hse06_ev": null, "notes_on_hse06": ["Here there is no value, as a carrier is spread over the cell at charge 0 and −1."]}], "states_in_hse06": [{"charge": "+1", "unpaired_electrons": 0, "lowest_of_the_charges_tried_at_fermi_levels": "throughout the gap", "formation_energy_in_hse06_ev": -1.87, "formation_energy_in_r2scan_ev": -1.0, "correction_included_in_hse06_ev": 0.19, "bonds_of_the_added_Cl": "Sn at 2.40 Å", "unpaired_electrons_tried_in_either_method": [0], "starts": {"HSE06": 1, "r²SCAN": 6}, "largest_force_ev_per_angstrom": 0.025, "relaxed_positions_of_atoms_that_moved_over_0.15_angstrom": {"O1": [1.45, 2.87, 5.65], "O3": [7.24, 0.24, 5.96], "O17": [9.97, 7.71, 5.98], "O37": [0.25, 1.36, 3.8], "O43": [5.97, 3.65, 4.79], "O65": [9.0, 2.83, 5.6], "O66": [9.69, 10.75, 5.26], "Sn72": [9.37, 5.83, 5.68], "Sn85": [-0.06, 1.66, 5.76], "Sn86": [2.92, 10.73, 8.11], "Sn101": [7.19, 2.17, 5.44], "Cl105": [2.11, -0.18, 6.15]}}, {"charge": "0", "unpaired_electrons": 1, "carriers": "some spread over the cell", "bonds_of_the_added_Cl": "Sn at 2.40, Sn at 2.85 Å", "atoms_with_most_spin": [{"atom": "Sn84", "spin": 0.02, "from_the_added_atom_angstrom": 6.0, "bonds": "O at 2.02, O at 2.03, O at 2.06, O at 2.13, O at 2.25, O at 2.28 Å"}], "unpaired_electrons_tried_in_either_method": [1], "starts": {"HSE06": 3, "r²SCAN": 9}, "largest_force_ev_per_angstrom": 0.026, "relaxed_positions_of_atoms_that_moved_over_0.15_angstrom": {"O1": [1.46, 2.87, 5.64], "O3": [7.25, 0.26, 5.96], "O17": [9.95, 7.69, 5.97], "O37": [0.24, 1.37, 3.79], "O43": [5.95, 3.65, 4.79], "O65": [9.02, 2.86, 5.59], "O66": [9.69, 10.76, 5.25], "Sn72": [9.37, 5.8, 5.67], "Sn85": [-0.05, 1.66, 5.76], "Sn86": [2.93, 10.73, 8.11], "Sn101": [7.21, 2.19, 5.43], "Cl105": [2.1, -0.17, 6.15]}}, {"charge": "−1", "unpaired_electrons": 0, "carriers": "some spread over the cell", "bonds_of_the_added_Cl": "Sn at 2.41, Sn at 2.83 Å", "other_minima": [{"uncorrected_energy_over_this_in_hse06_ev": 0.91, "unpaired_electrons": 2}], "unpaired_electrons_tried_in_either_method": [0, 2], "starts": {"HSE06": 2, "r²SCAN": 19}, "largest_force_ev_per_angstrom": 0.019, "relaxed_positions_of_atoms_that_moved_over_0.15_angstrom": {"O1": [1.46, 2.88, 5.63], "O3": [7.25, 0.28, 5.96], "O37": [0.23, 1.39, 3.78], "O65": [9.04, 2.91, 5.59], "O66": [9.68, 10.77, 5.23], "Sn72": [9.36, 5.75, 5.66], "Sn85": [-0.04, 1.67, 5.75], "Sn86": [2.93, 10.72, 8.09], "Sn101": [7.23, 2.21, 5.43], "Cl105": [2.08, -0.16, 6.14]}}]}